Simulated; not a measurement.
{"formula": "HfPdSn", "space_group": "F-43m", "property": "relaxed structure and ground state", "method": {"name": "AM05", "program": "VASP 6.6.1", "in_general": "The crystal is relaxed with density functional theory in VASP, a plane-wave PAW code, using AM05, a GGA functional, with spin. DFT starts from a learned potential's guess (PET-MAD or PET-OMat) where that lies near the starting structure, and from the starting structure too where the guess goes far. A few collinear magnetic orders are tried wherever a moment survives, and the relaxation keeps the starting symmetry unless such an order lowers it. All this is at 0 K, for perfectly ordered crystals, without zero-point energy, spin–orbit coupling, a Hubbard U or long-range dispersion forces. VASP gives the energies, forces and stresses, and our own optimiser moves the atoms and the cell, with the stress corrected for the finite cutoff."}, "structure": {"cell": {"a": 6.275}, "sites": [["Hf", "4a", 0, 0, 0], ["Pd", "4c", 0.25, 0.25, 0.25], ["Sn", "4b", 0.5, 0.5, 0.5]], "relaxed_in": "AM05", "starting_structure": "a measured one from the Crystallography Open Database", "before_relaxation": {"space_group": "F-43m", "cell": {"a": 6.299}, "sites": [["Hf", "4a", 0, 0, 0], ["Pd", "4c", 0.25, 0.25, 0.25], ["Sn", "4b", 0.5, 0.5, 0.5]]}}, "values": {"volume_Å3_per_atom": 20.59, "density_g_per_cm3": 10.85, "formation_energy_eV_per_atom": -0.745, "band_gap_eV": 0.42, "least_direct_gap_eV": 1.29, "magnetic_order": "none"}, "measured": ["Measured at an unlisted temperature: a = 6.299 Å (Marazza et al., Journal of the Less-Common Metals 39, 341, 1975; COD 1527754). The relaxed volume is 1.1% smaller."], "notes_on_the_results": {"notes": ["Relaxed HfPdSn: space group F-43m, 3 atoms in the primitive cell, 20.59 Å³ per atom, 10.85 g/cm³", "Neighbours: Hf has 4 Pd at 2.72 Å and 6 Sn at 3.14 Å. Pd has 4 Sn at 2.72 Å and 4 Hf at 2.72 Å. Sn has 4 Pd at 2.72 Å and 6 Hf at 3.14 Å.", "Formation energy: −0.745 eV per atom, from hcp Hf (space group P6_3/mmc), fcc Pd (space group Fm-3m) and grey Sn (space group Fd-3m).", "Magnetism: no moments survive from a start with parallel spins.", "Band gap (AM05): 0.42 eV, indirect, from Γ to X. The least direct gap is 1.29 eV, at X."]}, "run_times": {"this_calculation": ["VASP, AM05 single point, 3 runs (3 atoms): from 15 s (8×8×8 k-mesh) to 25 s (7×7×7 k-mesh) on 16 vCPUs (AMD EPYC), summing to 59 s.", "The learned potential PET-OMat, finite-difference Hessian to precondition DFT's relaxation (3 atoms): 8 s on 4 vCPUs (AMD EPYC).", "VASP, AM05 relaxation (3 atoms, 6×6×6 k-mesh, 2 steps): 30 s on 16 vCPUs (AMD EPYC).", "VASP, AM05 single point with band energies (3 atoms, 7×7×7 k-mesh, bands at 96 k-points): 34 s on 16 vCPUs (AMD EPYC).", "Together these used 33 vCPU-minutes."]}}